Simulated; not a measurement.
{"material": "Ni₂Si on F-terminated diamond(110)", "family": "contacts to diamond", "design": {"semiconductor": "diamond", "face": "(110)", "contact": "Ni2Si", "termination": "F"}, "name": "Ni₂Si on F-terminated diamond(110)", "semiconductor": "diamond", "semiconductor_face": "(110)", "contact": "Ni2Si", "contact_structure": "Co₂Si type", "contact_space_group": "Pnma", "spin": "none, so any magnetic order is left out", "terminating_element": "F", "segregated_element": null, "method": "Periodic cells of alternating semiconductor and contact, each with two interfaces and its own orientation of the contact, which takes the strain. The learned potential PET-MAD chose each cell's endings and arrangement. Our DFT code then relaxed all but the semiconductor's middle in r²SCAN (PAW, 480 eV). A barrier joins r²SCAN's Fermi level to the bulk's HSE06 band edges through the electrostatic potential in that middle, with spin–orbit coupling in the valence edge. It and the interface energy are means of the cell's two interfaces. The interface energy is against the bulk semiconductor and the strained contact, whose strain energy is the learned potential's, at the chemical potentials given, which are in the middle of any range that is left free, and against the pure element for any added atoms. That with no reservoir has each cell at the potentials that favour it least, of those that the two crystals allow. A relaxation has settled once its forces are under 0.12 eV/Å and the next step promises under 0.03 eV, or once they are under 0.35 eV/Å and two steps have gained under 0.03 eV.", "check_against_measurements": {"summary": "This method failed its comparison with measurements on such contacts. Against published hole barriers of 38 contacts on bare or terminated diamond, it was 0.62 eV off (root mean square), and 0.31 eV too high on average. The difference between two contacts or terminations was 0.66 eV off, which ties with the 0.67 eV of predicting none. Compounds and interface energies are unchecked. That comparison came before terminated faces were made to keep their order, and a rerun of most of those cases was no better. The calculated gap is 5.30 eV, against a measured 5.47 (as quoted by Baumann and Nemanich, Journal of Applied Physics 83, 2072, 1998). So these values are this method's, and aren't known to be a real contact's.", "properties": {}}, "notes": ["the interface energy includes the added atoms' binding, against their own gas or crystal, so it can be negative", "every interface is clean and at 0 K; the search lets the outer 3 to 4 Å of each crystal mix, which for a reactive metal can take up most or all of the contact, as that may be only 11 Å thick", "the search is short and can miss the lowest arrangement, and the barriers have no image lowering or band bending", "the k-mesh is shifted to leave out the zone's centre, so states at a band's very edge aren't sampled; a negative barrier means that the Fermi level lies in the band, and its size is rough", "VASP supplied the band edges' small steps from the k-mesh to the true extrema, and the spin–orbit shift", "each face has one terminating atom for each of its outer atoms, and the search favoured arrangements that keep that layer on it under the contact"], "electron_barrier_eV": 1.01, "hole_barrier_eV": 4.29, "hse06_band_gap_eV": 5.3, "interface_energy_J_per_m2": -2.66, "interface_energy_with_no_reservoir_J_per_m2": -2.54, "values_are": "means over the cells", "cells_without_a_result": 0, "barrier_standard_error_eV": 0.16, "barrier_standard_error_is": "from the 0.23 eV by which such a contact's cells usually scatter", "chemical_potentials_against_the_elements_eV": {"C": 0.0, "Ni": -0.4, "Si": -0.79}, "cells": [{"contact_face": "(100)", "contact_strains_percent": [2.1, 1.6], "area_angstrom2": 53.8, "formula": "C156F24Ni44Si24", "electron_barrier_eV": 0.99, "hole_barrier_eV": 4.3, "interface_energy_J_per_m2": -2.81, "k_mesh": [4, 4, 1], "largest_force_eV_per_angstrom": 0.242, "relaxation_settled": true, "thickest_mixed_layer_angstrom": 0.0, "contact_atoms": 68, "contact_atoms_over_3.6_angstrom_from_the_semiconductors": 68, "structure_from_the_learned_potential": {"lattice_angstrom": [[0.0, 7.121, 0.0], [-7.553, 0.0, 0.0], [0.336, -3.266, 34.946]], "species": ["Ni", "Ni", "Si", "Si", "Ni", "Ni", "Si", "Si", "Ni", "Ni", "Ni", "Ni", "Ni", "Ni", "Si", "Si", "Si", "Si", "Ni", "Ni", "F", "F", "F", "F", "F", "F", "F", "F", "F", "F", "F", "F", "C", "C", "C", "C", "C", "C", "C", "C", "C", "C", "C", "C", "C", "C", "C", "C", "C", "C", "C", "C", "C", "C", "C", "C", "C", "C", "C", "C", "C", "C", "C", "C", "C", "C", "C", "C", "C", "C", "C", "C", "C", "C", "C", "C", "C", "C", "C", "C", "C", "C", "C", "C", "C", "C", "C", "C", "C", "C", "C", "C", "C", "C", "C", "C", "C", "C", "C", "C", "C", "C", "C", "C", "C", "C", "C", "C", "C", "C", "C", "C", "C", "C", "C", "C", "C", "C", "C", "C", "C", "C", "C", "C", "C", "C", "C", "C", "C", "C", "C", "C", "C", "C", "C", "C", "C", "C", "C", "C", "C", "C", "C", "C", "C", "C", "C", "C", "C", "C", "C", "C", "C", "C", "C", "C", "C", "C", "C", "C", "C", "C", "C", "C", "C", "C", "C", "C", "C", "C", "C", "C", "C", "C", "C", "C", "C", "C", "C", "C", "C", "C", "C", "C", "C", "C", "C", "C", "F", "F", "F", "F", "F", "F", "F", "F", "F", "F", "F", "F", "Ni", "Ni", "Si", "Si", "Si", "Si", "Ni", "Ni", "Ni", "Ni", "Ni", "Ni", "Si", "Si", "Ni", "Ni", "Si", "Si", "Ni", "Ni", "Ni", "Ni", "Ni", "Ni", "Ni", "Ni", "Si", "Si", "Si", "Si", "Ni", "Ni", "Ni", "Ni", "Ni", "Ni", "Ni", "Ni", "Si", "Si", "Si", "Si", "Ni", "Ni", "Ni", "Ni", "Ni", "Ni"], "cartesian_positions_angstrom": [[-3.718, 6.064, -13.579], [0.058, 6.064, -13.575], [0.057, 1.275, -13.507], [-3.719, 1.273, -13.494], [-5.608, 2.512, -13.03], [-1.831, 2.512, -13.031], [-1.832, 4.872, -12.921], [-5.605, 4.872, -12.923], [-1.833, 0.107, -12.184], [-5.607, 0.107, -12.187], [0.057, 4.015, -11.787], [-3.72, 4.013, -11.776], [0.059, 1.605, -11.264], [-3.719, 1.599, -11.244], [-3.72, 6.342, -11.175], [0.056, 6.354, -11.171], [-5.607, 2.914, -10.815], [-1.832, 2.912, -10.817], [-1.822, 5.201, -10.607], [-5.616, 5.202, -10.61], [-1.254, 4.885, -8.149], [-6.287, 4.89, -8.16], [-3.772, 1.322, -8.13], [-6.287, 1.324, -8.136], [-1.262, 1.331, -8.152], [-3.771, 4.882, -8.148], [-2.518, 6.743, -8.106], [-7.544, 6.748, -8.099], [-5.031, 6.744, -8.111], [-5.032, 3.186, -8.081], [-2.524, 3.19, -8.077], [0.021, 3.188, -8.085], [-1.249, 5.386, -6.872], [-6.289, 5.369, -6.876], [-6.289, 1.809, -6.866], [-7.544, 6.211, -6.862], [-5.03, 2.639, -6.846], [-3.772, 5.37, -6.874], [-1.25, 1.811, -6.874], [-2.511, 6.207, -6.86], [-5.031, 6.204, -6.866], [-3.769, 1.808, -6.866], [-2.511, 2.642, -6.839], [0.007, 2.649, -6.847], [-5.037, 3.569, -5.656], [-6.293, 0.876, -5.659], [-1.26, 4.44, -5.668], [-3.777, 4.438, -5.671], [-2.516, 3.58, -5.653], [-6.291, 4.444, -5.667], [0.004, 0.014, -5.653], [-3.772, 0.872, -5.661], [-1.255, 0.876, -5.678], [0.0, 3.58, -5.658], [-5.034, 0.018, -5.668], [-2.513, 0.014, -5.664], [-3.769, 1.782, -4.401], [-1.258, 5.348, -4.4], [-1.257, 1.774, -4.41], [-6.292, 5.345, -4.399], [-6.29, 1.786, -4.399], [-5.027, 2.667, -4.399], [-2.513, 2.669, -4.402], [0.002, 2.668, -4.402], [-7.55, 6.229, -4.401], [-2.518, 6.232, -4.406], [-3.776, 5.342, -4.41], [-5.034, 6.235, -4.41], [0.0, 0.0, -3.147], [-1.259, 4.451, -3.147], [0.0, 3.561, -3.147], [-1.259, 0.89, -3.147], [-5.036, 0.0, -3.147], [-6.294, 4.451, -3.147], [-5.036, 3.561, -3.147], [-6.294, 0.89, -3.147], [-2.518, 0.0, -3.147], [-3.777, 4.451, -3.147], [-2.518, 3.561, -3.147], [-3.777, 0.89, -3.147], [-6.294, 1.78, -1.888], [0.0, 6.231, -1.888], [-6.294, 5.341, -1.888], [0.0, 2.67, -1.888], [-3.777, 1.78, -1.888], [-5.036, 6.231, -1.888], [-3.777, 5.341, -1.888], [-5.036, 2.67, -1.888], [-1.259, 1.78, -1.888], [-2.518, 6.231, -1.888], [-1.259, 5.341, -1.888], [-2.518, 2.67, -1.888], [-5.036, 3.561, -0.629], [-6.294, 0.89, -0.629], [-5.036, 0.0, -0.629], [-6.294, 4.451, -0.629], [-2.518, 3.561, -0.629], [-3.777, 0.89, -0.629], [-2.518, 0.0, -0.629], [-3.777, 4.451, -0.629], [0.0, 3.561, -0.629], [-1.259, 0.89, -0.629], [0.0, 0.0, -0.629], [-1.259, 4.451, -0.629], [-3.777, 5.341, 0.629], [-5.036, 2.67, 0.629], [-3.777, 1.78, 0.629], [-5.036, 6.231, 0.629], [-1.259, 5.341, 0.629], [-2.518, 2.67, 0.629], [-1.259, 1.78, 0.629], [-2.518, 6.231, 0.629], [-6.294, 5.341, 0.629], [-7.553, 2.67, 0.629], [-6.294, 1.78, 0.629], [-7.553, 6.231, 0.629], [-2.518, 0.0, 1.888], [-3.777, 4.451, 1.888], [-2.518, 3.561, 1.888], [-3.777, 0.89, 1.888], [0.0, 0.0, 1.888], [-1.259, 4.451, 1.888], [0.0, 3.561, 1.888], [-1.259, 0.89, 1.888], [-5.036, 0.0, 1.888], [-6.294, 4.451, 1.888], [-5.036, 3.561, 1.888], [-6.294, 0.89, 1.888], [-1.259, 1.78, 3.147], [-2.518, 6.231, 3.147], [-1.259, 5.341, 3.147], [-2.518, 2.67, 3.147], [-6.294, 1.78, 3.147], [-7.553, 6.231, 3.147], [-6.294, 5.341, 3.147], [-7.553, 2.67, 3.147], [-3.777, 1.78, 3.147], [-5.036, 6.231, 3.147], [-3.777, 5.341, 3.147], [-5.036, 2.67, 3.147], [-1.259, 0.89, 4.404], [-1.257, 4.453, 4.406], [-5.036, 0.002, 4.406], [-6.296, 0.891, 4.406], [-7.551, 3.564, 4.406], [-6.294, 4.452, 4.405], [-5.035, 3.564, 4.404], [-2.515, 3.564, 4.405], [-3.775, 0.888, 4.405], [-0.001, 0.0, 4.405], [-2.516, -0.001, 4.403], [-3.776, 4.453, 4.405], [-3.776, 5.343, 5.661], [-3.776, 1.785, 5.661], [-1.26, 5.343, 5.664], [-6.298, 5.347, 5.661], [-7.552, 2.668, 5.666], [-2.519, 6.235, 5.667], [-2.516, 2.671, 5.667], [-5.036, 6.231, 5.664], [-6.292, 1.784, 5.666], [-5.034, 2.672, 5.664], [-1.258, 1.78, 5.662], [-7.555, 6.236, 5.668], [-6.298, 0.878, 6.922], [-3.772, 4.439, 6.919], [-6.293, 4.439, 6.914], [-1.258, 4.436, 6.923], [-3.783, 0.882, 6.923], [-5.038, 0.019, 6.927], [-1.258, 0.881, 6.924], [-5.033, 3.583, 6.924], [-2.517, 3.573, 6.936], [-2.522, 0.023, 6.93], [0.0, 3.579, 6.933], [-0.003, 0.016, 6.934], [-3.774, 5.377, 8.097], [-6.294, 5.37, 8.099], [-6.291, 1.808, 8.117], [-1.261, 5.37, 8.109], [-1.255, 1.803, 8.124], [-3.779, 1.815, 8.118], [-5.036, 6.198, 8.124], [-2.518, 6.206, 8.13], [0.001, 6.198, 8.131], [-5.037, 2.646, 8.125], [-2.515, 2.635, 8.139], [-7.551, 2.632, 8.134], [-3.784, 4.811, 9.324], [-6.295, 1.262, 9.353], [-1.252, 4.802, 9.338], [-6.293, 4.821, 9.334], [-1.237, 1.247, 9.355], [-3.782, 1.258, 9.353], [-7.544, 6.665, 9.409], [-5.028, 6.672, 9.395], [-2.528, 6.675, 9.405], [-5.044, 3.118, 9.404], [-2.528, 3.106, 9.429], [-7.543, 3.102, 9.432], [-7.163, 2.788, 11.807], [-3.371, 2.782, 11.814], [-3.38, 5.07, 12.022], [-7.152, 5.075, 12.029], [-5.268, 1.647, 12.384], [-1.49, 1.637, 12.384], [-5.263, 6.39, 12.447], [-1.49, 6.385, 12.463], [-5.266, 3.976, 12.984], [-1.493, 3.975, 12.993], [-7.154, 0.76, 13.386], [-3.379, 0.762, 13.398], [-7.153, 3.119, 14.127], [-3.379, 3.12, 14.134], [-3.379, 5.478, 14.238], [-7.156, 5.479, 14.241], [-5.266, 6.718, 14.698], [-1.49, 6.717, 14.708], [-1.489, 1.926, 14.785], [-5.269, 1.925, 14.787], [-1.494, 4.364, 15.474], [-5.269, 4.364, 15.471], [-3.382, 0.29, 15.891], [-7.155, 0.291, 15.888], [-3.382, 2.766, 16.461], [-7.158, 2.766, 16.458], [-3.381, 5.084, 16.647], [-7.156, 5.084, 16.648], [-1.493, 1.552, 17.105], [-5.27, 1.553, 17.107], [-1.492, 6.328, 17.242], [-5.269, 6.329, 17.242], [-1.495, 3.835, 17.866], [-5.274, 3.836, 17.865], [-3.382, 0.885, 18.288], [-7.16, 0.886, 18.287], [-3.382, 5.516, 18.912], [-7.158, 5.516, 18.914], [-3.382, 3.17, 19.046], [-7.159, 3.17, 19.05], [-1.493, 6.761, 19.505], [-5.268, 6.761, 19.505], [-1.494, 1.956, 19.697], [-5.271, 1.956, 19.695], [-1.498, 4.434, 20.262], [-5.27, 4.434, 20.261], [-3.383, 0.36, 20.682], [-7.159, 0.361, 20.678]]}, "structure_relaxed_in_r2scan": {"lattice_angstrom": [[0.0, 7.121, 0.0], [-7.553, 0.0, 0.0], [0.339, -3.212, 36.047]], "species": ["Ni", "Ni", "Si", "Si", "Ni", "Ni", "Si", "Si", "Ni", "Ni", "Ni", "Ni", "Ni", "Ni", "Si", "Si", "Si", "Si", "Ni", "Ni", "F", "F", "F", "F", "F", "F", "F", "F", "F", "F", "F", "F", "C", "C", "C", "C", "C", "C", "C", "C", "C", "C", "C", "C", "C", "C", "C", "C", "C", "C", "C", "C", "C", "C", "C", "C", "C", "C", "C", "C", "C", "C", "C", "C", "C", "C", "C", "C", "C", "C", "C", "C", "C", "C", "C", "C", "C", "C", "C", "C", "C", "C", "C", "C", "C", "C", "C", "C", "C", "C", "C", "C", "C", "C", "C", "C", "C", "C", "C", "C", "C", "C", "C", "C", "C", "C", "C", "C", "C", "C", "C", "C", "C", "C", "C", "C", "C", "C", "C", "C", "C", "C", "C", "C", "C", "C", "C", "C", "C", "C", "C", "C", "C", "C", "C", "C", "C", "C", "C", "C", "C", "C", "C", "C", "C", "C", "C", "C", "C", "C", "C", "C", "C", "C", "C", "C", "C", "C", "C", "C", "C", "C", "C", "C", "C", "C", "C", "C", "C", "C", "C", "C", "C", "C", "C", "C", "C", "C", "C", "C", "C", "C", "C", "C", "C", "C", "C", "C", "F", "F", "F", "F", "F", "F", "F", "F", "F", "F", "F", "F", "Ni", "Ni", "Si", "Si", "Si", "Si", "Ni", "Ni", "Ni", "Ni", "Ni", "Ni", "Si", "Si", "Ni", "Ni", "Si", "Si", "Ni", "Ni", "Ni", "Ni", "Ni", "Ni", "Ni", "Ni", "Si", "Si", "Si", "Si", "Ni", "Ni", "Ni", "Ni", "Ni", "Ni", "Ni", "Ni", "Si", "Si", "Si", "Si", "Ni", "Ni", "Ni", "Ni", "Ni", "Ni"], "cartesian_positions_angstrom": [[-3.716, 6.062, -14.094], [0.061, 6.061, -14.095], [0.061, 1.266, -14.061], [-3.715, 1.266, -14.063], [-5.604, 2.511, -13.603], [-1.827, 2.511, -13.603], [-1.827, 4.846, -13.545], [-5.604, 4.846, -13.545], [-1.827, 0.12, -12.686], [-5.604, 0.121, -12.686], [0.061, 4.026, -12.299], [-3.716, 4.026, -12.3], [0.061, 1.622, -11.81], [-3.716, 1.622, -11.812], [-3.716, 6.399, -11.638], [0.061, 6.398, -11.638], [-5.604, 2.854, -11.366], [-1.827, 2.854, -11.365], [-1.827, 5.186, -11.254], [-5.604, 5.186, -11.255], [-1.264, 4.882, -8.121], [-6.299, 4.878, -8.121], [-3.771, 1.326, -8.113], [-6.292, 1.324, -8.116], [-1.259, 1.322, -8.114], [-3.775, 4.882, -8.119], [-2.518, 6.728, -8.096], [-7.554, 6.73, -8.093], [-5.04, 6.72, -8.096], [-5.034, 3.166, -8.088], [-2.518, 3.17, -8.091], [0.005, 3.167, -8.094], [-1.261, 5.369, -6.868], [-6.296, 5.367, -6.868], [-6.294, 1.811, -6.865], [-7.554, 6.206, -6.86], [-5.034, 2.644, -6.855], [-3.778, 5.37, -6.868], [-1.257, 1.811, -6.865], [-2.519, 6.207, -6.861], [-5.038, 6.206, -6.859], [-3.774, 1.812, -6.862], [-2.516, 2.647, -6.858], [0.001, 2.647, -6.859], [-5.034, 3.573, -5.66], [-6.294, 0.878, -5.666], [-1.258, 4.438, -5.666], [-3.775, 4.438, -5.666], [-2.517, 3.573, -5.661], [-6.293, 4.437, -5.665], [0.0, 0.013, -5.662], [-3.777, 0.877, -5.664], [-1.259, 0.878, -5.666], [0.0, 3.574, -5.661], [-5.036, 0.012, -5.662], [-2.518, 0.013, -5.662], [-3.776, 1.782, -4.406], [-1.26, 5.34, -4.406], [-1.26, 1.781, -4.406], [-6.294, 5.341, -4.406], [-6.294, 1.782, -4.406], [-5.035, 2.671, -4.404], [-2.518, 2.671, -4.404], [-0.0, 2.67, -4.405], [-7.554, 6.23, -4.405], [-2.518, 6.232, -4.406], [-3.777, 5.342, -4.406], [-5.036, 6.232, -4.406], [0.0, 0.0, -3.147], [-1.259, 4.451, -3.147], [0.0, 3.561, -3.147], [-1.259, 0.89, -3.147], [-5.036, 0.0, -3.147], [-6.294, 4.451, -3.147], [-5.036, 3.561, -3.147], [-6.294, 0.89, -3.147], [-2.518, 0.0, -3.147], [-3.777, 4.451, -3.147], [-2.518, 3.561, -3.147], [-3.777, 0.89, -3.147], [-6.294, 1.78, -1.888], [0.0, 6.231, -1.888], [-6.294, 5.341, -1.888], [0.0, 2.67, -1.888], [-3.777, 1.78, -1.888], [-5.036, 6.231, -1.888], [-3.777, 5.341, -1.888], [-5.036, 2.67, -1.888], [-1.259, 1.78, -1.888], [-2.518, 6.231, -1.888], [-1.259, 5.341, -1.888], [-2.518, 2.67, -1.888], [-5.036, 3.561, -0.629], [-6.294, 0.89, -0.629], [-5.036, 0.0, -0.629], [-6.294, 4.451, -0.629], [-2.518, 3.561, -0.629], [-3.777, 0.89, -0.629], [-2.518, 0.0, -0.629], [-3.777, 4.451, -0.629], [0.0, 3.561, -0.629], [-1.259, 0.89, -0.629], [0.0, 0.0, -0.629], [-1.259, 4.451, -0.629], [-3.777, 5.341, 0.629], [-5.036, 2.67, 0.629], [-3.777, 1.78, 0.629], [-5.036, 6.231, 0.629], [-1.259, 5.341, 0.629], [-2.518, 2.67, 0.629], [-1.259, 1.78, 0.629], [-2.518, 6.231, 0.629], [-6.294, 5.341, 0.629], [-7.553, 2.67, 0.629], [-6.294, 1.78, 0.629], [-7.553, 6.231, 0.629], [-2.518, 0.0, 1.888], [-3.777, 4.451, 1.888], [-2.518, 3.561, 1.888], [-3.777, 0.89, 1.888], [0.0, 0.0, 1.888], [-1.259, 4.451, 1.888], [0.0, 3.561, 1.888], [-1.259, 0.89, 1.888], [-5.036, 0.0, 1.888], [-6.294, 4.451, 1.888], [-5.036, 3.561, 1.888], [-6.294, 0.89, 1.888], [-1.259, 1.78, 3.147], [-2.518, 6.231, 3.147], [-1.259, 5.341, 3.147], [-2.518, 2.67, 3.147], [-6.294, 1.78, 3.147], [-7.553, 6.231, 3.147], [-6.294, 5.341, 3.147], [-7.553, 2.67, 3.147], [-3.777, 1.78, 3.147], [-5.036, 6.231, 3.147], [-3.777, 5.341, 3.147], [-5.036, 2.67, 3.147], [-1.259, 0.891, 4.406], [-1.258, 4.452, 4.406], [-5.036, 0.001, 4.405], [-6.294, 0.891, 4.405], [-7.553, 3.56, 4.406], [-6.294, 4.451, 4.405], [-5.035, 3.561, 4.406], [-2.516, 3.56, 4.407], [-3.777, 0.891, 4.405], [0.0, 0.0, 4.407], [-2.518, 0.001, 4.406], [-3.776, 4.451, 4.406], [-3.776, 5.342, 5.661], [-3.774, 1.78, 5.662], [-1.259, 5.341, 5.664], [-6.295, 5.342, 5.662], [-7.553, 2.671, 5.665], [-2.517, 6.23, 5.664], [-2.517, 2.669, 5.666], [-5.035, 6.23, 5.662], [-6.295, 1.781, 5.662], [-5.034, 2.668, 5.664], [-1.257, 1.781, 5.664], [-7.554, 6.23, 5.665], [-6.295, 0.876, 6.916], [-3.774, 4.439, 6.916], [-6.295, 4.439, 6.917], [-1.258, 4.44, 6.921], [-3.775, 0.876, 6.916], [-5.035, 0.014, 6.921], [-1.258, 0.878, 6.919], [-5.035, 3.577, 6.92], [-2.515, 3.574, 6.923], [-2.516, 0.012, 6.924], [-0.0, 3.574, 6.924], [-0.001, 0.012, 6.925], [-3.775, 5.366, 8.111], [-6.294, 5.367, 8.113], [-6.293, 1.806, 8.109], [-1.258, 5.365, 8.118], [-1.257, 1.805, 8.116], [-3.775, 1.803, 8.113], [-5.035, 6.2, 8.121], [-2.516, 6.202, 8.125], [-0.0, 6.201, 8.125], [-5.033, 2.642, 8.121], [-2.517, 2.642, 8.125], [-7.552, 2.644, 8.127], [-3.778, 4.835, 9.34], [-6.289, 1.28, 9.34], [-1.261, 4.841, 9.349], [-6.292, 4.838, 9.342], [-1.253, 1.276, 9.347], [-3.779, 1.278, 9.344], [-7.55, 6.69, 9.375], [-5.033, 6.686, 9.373], [-2.522, 6.69, 9.376], [-5.033, 3.124, 9.376], [-2.521, 3.12, 9.382], [-7.55, 3.124, 9.383], [-7.152, 2.791, 12.418], [-3.373, 2.788, 12.421], [-3.375, 5.114, 12.556], [-7.151, 5.119, 12.556], [-5.264, 1.581, 12.813], [-1.486, 1.58, 12.813], [-5.261, 6.354, 12.989], [-1.488, 6.353, 12.989], [-5.263, 3.949, 13.465], [-1.486, 3.95, 13.467], [-7.151, 0.732, 13.845], [-3.375, 0.735, 13.849], [-7.151, 3.143, 14.712], [-3.376, 3.143, 14.713], [-3.376, 5.483, 14.787], [-7.153, 5.483, 14.788], [-5.264, 6.722, 15.241], [-1.488, 6.723, 15.241], [-1.486, 1.927, 15.256], [-5.264, 1.926, 15.256], [-1.488, 4.364, 15.98], [-5.264, 4.364, 15.98], [-3.376, 0.303, 16.388], [-7.153, 0.303, 16.388], [-3.376, 2.785, 16.984], [-7.152, 2.785, 16.983], [-3.376, 5.082, 17.215], [-7.152, 5.082, 17.215], [-1.488, 1.547, 17.557], [-5.264, 1.547, 17.558], [-1.488, 6.319, 17.745], [-5.264, 6.319, 17.745], [-1.488, 3.805, 18.412], [-5.265, 3.806, 18.411], [-3.376, 0.976, 18.802], [-7.153, 0.976, 18.802], [-3.376, 5.579, 19.462], [-7.153, 5.579, 19.462], [-3.376, 3.234, 19.658], [-7.153, 3.234, 19.658], [-1.488, 6.816, 19.997], [-5.265, 6.816, 19.997], [-1.488, 1.994, 20.232], [-5.265, 1.994, 20.231], [-1.488, 4.488, 20.825], [-5.265, 4.487, 20.825], [-3.376, 0.406, 21.231], [-7.153, 0.406, 21.231]]}}, {"contact_face": "(001)", "contact_strains_percent": [2.1, -3.7], "area_angstrom2": 35.9, "formula": "C120F16Ni28Si14", "electron_barrier_eV": 1.03, "hole_barrier_eV": 4.27, "interface_energy_J_per_m2": -2.51, "rough_electron_barriers_at_the_semiconductors_upper_and_lower_faces_from_the_field_in_its_middle_eV": [0.94, 1.12], "k_mesh": [6, 6, 1], "largest_force_eV_per_angstrom": 0.318, "relaxation_settled": true, "thickest_mixed_layer_angstrom": 0.0, "contact_atoms": 42, "contact_atoms_over_3.6_angstrom_from_the_semiconductors": 42, "structure_from_the_learned_potential": {"lattice_angstrom": [[5.035, 3.561, 0.0], [-5.035, 3.561, 0.0], [4.118, 0.2, 36.116]], "species": ["Ni", "Ni", "Si", "Si", "Ni", "Ni", "Ni", "Ni", "Si", "Si", "Ni", "Ni", "F", "F", "F", "F", "F", "F", "F", "F", "C", "C", "C", "C", "C", "C", "C", "C", "C", "C", "C", "C", "C", "C", "C", "C", "C", "C", "C", "C", "C", "C", "C", "C", "C", "C", "C", "C", "C", "C", "C", "C", "C", "C", "C", "C", "C", "C", "C", "C", "C", "C", "C", "C", "C", "C", "C", "C", "C", "C", "C", "C", "C", "C", "C", "C", "C", "C", "C", "C", "C", "C", "C", "C", "C", "C", "C", "C", "C", "C", "C", "C", "C", "C", "C", "C", "C", "C", "C", "C", "C", "C", "C", "C", "C", "C", "C", "C", "C", "C", "C", "C", "C", "C", "C", "C", "C", "C", "C", "C", "C", "C", "C", "C", "C", "C", "C", "C", "C", "C", "C", "C", "C", "C", "C", "C", "C", "C", "C", "C", "F", "F", "F", "F", "F", "F", "F", "F", "Ni", "Ni", "Si", "Si", "Ni", "Ni", "Ni", "Ni", "Si", "Si", "Ni", "Ni", "Ni", "Ni", "Si", "Si", "Ni", "Ni", "Ni", "Ni", "Si", "Si", "Ni", "Ni", "Ni", "Ni", "Si", "Si", "Ni", "Ni"], "cartesian_positions_angstrom": [[-0.125, 5.346, -14.592], [-0.129, 1.785, -14.593], [1.129, 3.561, -13.714], [-3.907, 3.567, -13.714], [-1.582, 3.567, -13.438], [3.454, 3.563, -13.437], [1.887, 5.344, -12.536], [1.898, 1.784, -12.53], [-0.747, 1.785, -12.327], [-0.728, 5.345, -12.325], [0.348, 3.558, -11.569], [-4.687, 3.575, -11.568], [0.009, 3.135, -9.44], [-0.005, 6.702, -9.431], [-2.525, 3.145, -9.435], [2.509, 3.141, -9.425], [1.257, 1.427, -9.331], [1.256, 4.991, -9.339], [-1.259, 5.003, -9.332], [-1.258, 1.445, -9.315], [-2.52, 3.591, -8.141], [2.521, 3.591, -8.134], [-0.001, 0.041, -8.123], [0.001, 3.598, -8.132], [1.261, 4.424, -8.111], [-1.261, 4.429, -8.116], [-3.777, 4.422, -8.101], [3.776, 4.427, -8.098], [-0.001, 6.212, -6.93], [2.517, 2.654, -6.929], [-2.519, 2.652, -6.928], [0.001, 2.654, -6.929], [1.259, 1.79, -6.911], [1.259, 5.348, -6.918], [-1.26, 1.791, -6.912], [-1.259, 5.352, -6.917], [2.517, 3.56, -5.665], [-0.001, 7.121, -5.666], [-2.517, 3.56, -5.667], [3.776, 4.452, -5.658], [-3.777, 4.446, -5.661], [1.257, 4.452, -5.658], [-0.001, 3.563, -5.664], [-1.259, 4.448, -5.661], [-1.258, 1.782, -4.403], [-0.0, 6.229, -4.408], [1.257, 1.779, -4.405], [1.259, 5.342, -4.405], [0.001, 2.669, -4.407], [2.518, 2.668, -4.406], [-1.259, 5.34, -4.405], [-2.518, 2.668, -4.404], [-2.518, 3.561, -3.147], [1.259, 4.451, -3.147], [0.0, 0.0, -3.147], [-1.259, 4.451, -3.147], [0.0, 3.561, -3.147], [-1.259, 0.89, -3.147], [2.518, 3.561, -3.147], [1.259, 0.89, -3.147], [-1.259, 5.341, -1.888], [-2.518, 2.67, -1.888], [1.259, 1.78, -1.888], [0.0, 6.231, -1.888], [1.259, 5.341, -1.888], [0.0, 2.67, -1.888], [-1.259, 1.78, -1.888], [2.518, 2.67, -1.888], [0.0, 0.0, -0.629], [-1.259, 4.451, -0.629], [2.518, 3.561, -0.629], [1.259, 0.89, -0.629], [-2.518, 3.561, -0.629], [1.259, 4.451, -0.629], [0.0, 3.561, -0.629], [-1.259, 0.89, -0.629], [1.259, 1.78, 0.629], [0.0, 6.231, 0.629], [-1.259, 1.78, 0.629], [2.518, 2.67, 0.629], [-1.259, 5.341, 0.629], [-2.518, 2.67, 0.629], [1.259, 5.341, 0.629], [0.0, 2.67, 0.629], [2.518, 3.561, 1.888], [1.259, 0.89, 1.888], [0.0, 3.561, 1.888], [-1.259, 0.89, 1.888], [0.0, 0.0, 1.888], [-1.259, 4.451, 1.888], [-2.518, 3.561, 1.888], [1.259, 4.451, 1.888], [-1.259, 1.78, 3.147], [2.518, 2.67, 3.147], [1.259, 5.341, 3.147], [0.0, 2.67, 3.147], [1.259, 1.78, 3.147], [0.0, 6.231, 3.147], [-1.259, 5.341, 3.147], [-2.518, 2.67, 3.147], [-3.777, 4.448, 4.404], [1.256, 4.451, 4.403], [3.776, 4.448, 4.403], [-0.001, 0.0, 4.407], [2.515, 3.563, 4.404], [-2.516, 3.562, 4.404], [0.0, 3.562, 4.406], [-1.258, 4.449, 4.404], [-1.26, 1.781, 5.659], [-2.519, 2.672, 5.662], [2.516, 2.67, 5.66], [1.258, 1.779, 5.66], [-0.0, 6.229, 5.664], [1.259, 5.34, 5.66], [0.001, 2.669, 5.662], [-1.26, 5.34, 5.661], [1.258, 4.451, 6.915], [-3.78, 4.45, 6.914], [-2.52, 3.563, 6.917], [3.777, 4.452, 6.915], [2.517, 3.563, 6.916], [-1.26, 4.45, 6.915], [-0.002, -0.0, 6.922], [-0.001, 3.563, 6.919], [1.258, 1.794, 8.169], [1.257, 5.353, 8.172], [-1.261, 1.795, 8.172], [-1.261, 5.356, 8.169], [-2.521, 2.658, 8.179], [-0.002, 2.652, 8.181], [2.516, 2.658, 8.179], [-0.001, 6.212, 8.184], [1.258, 4.427, 9.366], [-3.779, 4.424, 9.359], [-1.258, 4.427, 9.362], [3.777, 4.429, 9.366], [-2.518, 3.596, 9.38], [2.517, 3.598, 9.379], [0.0, 3.592, 9.382], [-0.002, 0.031, 9.384], [1.271, 4.974, 10.604], [1.271, 1.414, 10.592], [-1.275, 4.981, 10.6], [-1.272, 1.422, 10.604], [2.511, 3.124, 10.659], [-2.528, 3.128, 10.663], [0.001, 3.116, 10.682], [0.004, 6.678, 10.682], [-0.005, 0.206, 12.979], [-0.004, 3.766, 12.979], [2.695, 3.768, 13.294], [-2.339, 3.768, 13.294], [1.436, 5.549, 14.022], [1.436, 1.988, 14.022], [-1.126, 5.548, 14.367], [-1.127, 1.987, 14.367], [0.183, 0.207, 15.194], [0.183, 3.767, 15.194], [2.54, 3.767, 15.592], [-2.496, 3.767, 15.592], [0.905, 1.986, 16.478], [0.904, 5.547, 16.477], [-1.788, 1.987, 16.774], [-1.788, 5.547, 16.774], [4.507, 3.766, 17.501], [-0.528, 3.766, 17.501], [1.981, 3.767, 18.078], [-3.055, 3.766, 18.078], [0.717, 1.986, 18.789], [0.716, 5.547, 18.788], [-1.594, 1.986, 19.079], [-1.596, 5.546, 19.078], [0.042, 0.205, 20.039], [0.042, 3.767, 20.039], [2.753, 3.766, 20.349], [-2.282, 3.766, 20.35], [1.477, 1.986, 21.069], [1.476, 5.547, 21.07]]}, "structure_relaxed_in_r2scan": {"lattice_angstrom": [[5.035, 3.561, 0.0], [-5.035, 3.561, 0.0], [4.134, 0.195, 37.397]], "species": ["Ni", "Ni", "Si", "Si", "Ni", "Ni", "Ni", "Ni", "Si", "Si", "Ni", "Ni", "F", "F", "F", "F", "F", "F", "F", "F", "C", "C", "C", "C", "C", "C", "C", "C", "C", "C", "C", "C", "C", "C", "C", "C", "C", "C", "C", "C", "C", "C", "C", "C", "C", "C", "C", "C", "C", "C", "C", "C", "C", "C", "C", "C", "C", "C", "C", "C", "C", "C", "C", "C", "C", "C", "C", "C", "C", "C", "C", "C", "C", "C", "C", "C", "C", "C", "C", "C", "C", "C", "C", "C", "C", "C", "C", "C", "C", "C", "C", "C", "C", "C", "C", "C", "C", "C", "C", "C", "C", "C", "C", "C", "C", "C", "C", "C", "C", "C", "C", "C", "C", "C", "C", "C", "C", "C", "C", "C", "C", "C", "C", "C", "C", "C", "C", "C", "C", "C", "C", "C", "C", "C", "C", "C", "C", "C", "C", "C", "F", "F", "F", "F", "F", "F", "F", "F", "Ni", "Ni", "Si", "Si", "Ni", "Ni", "Ni", "Ni", "Si", "Si", "Ni", "Ni", "Ni", "Ni", "Si", "Si", "Ni", "Ni", "Ni", "Ni", "Si", "Si", "Ni", "Ni", "Ni", "Ni", "Si", "Si", "Ni", "Ni"], "cartesian_positions_angstrom": [[-0.089, 5.393, -15.184], [-0.092, 1.832, -15.17], [1.245, 3.604, -14.488], [-3.792, 3.621, -14.487], [-1.533, 3.613, -14.092], [3.503, 3.613, -14.092], [1.891, 5.393, -13.259], [1.968, 1.832, -13.253], [-0.884, 1.832, -12.811], [-0.758, 5.393, -12.846], [0.452, 3.563, -12.383], [-4.584, 3.662, -12.379], [-0.006, 3.106, -9.369], [0.002, 6.647, -9.361], [-2.515, 3.096, -9.37], [2.51, 3.086, -9.363], [1.255, 1.38, -9.358], [1.26, 4.936, -9.353], [-1.263, 4.936, -9.352], [-1.258, 1.389, -9.348], [-2.521, 3.593, -8.124], [2.518, 3.589, -8.12], [-0.003, 0.031, -8.116], [-0.001, 3.591, -8.116], [1.259, 4.423, -8.114], [-1.26, 4.425, -8.113], [-3.782, 4.427, -8.118], [3.775, 4.427, -8.115], [-0.0, 6.22, -6.92], [2.519, 2.658, -6.92], [-2.522, 2.66, -6.923], [-0.0, 2.66, -6.919], [1.259, 1.793, -6.919], [1.256, 5.354, -6.919], [-1.261, 1.795, -6.916], [-1.258, 5.354, -6.916], [2.516, 3.564, -5.662], [0.001, 7.121, -5.661], [-2.518, 3.56, -5.661], [3.777, 4.45, -5.661], [-3.776, 4.451, -5.662], [1.258, 4.453, -5.661], [-0.002, 3.562, -5.66], [-1.261, 4.452, -5.659], [-1.259, 1.779, -4.404], [0.0, 6.231, -4.404], [1.259, 1.78, -4.404], [1.258, 5.34, -4.403], [-0.0, 2.67, -4.403], [2.517, 2.671, -4.407], [-1.259, 5.343, -4.403], [-2.518, 2.668, -4.405], [-2.518, 3.561, -3.147], [1.259, 4.451, -3.147], [0.0, 0.0, -3.147], [-1.259, 4.451, -3.147], [0.0, 3.561, -3.147], [-1.259, 0.89, -3.147], [2.518, 3.561, -3.147], [1.259, 0.89, -3.147], [-1.259, 5.341, -1.888], [-2.518, 2.67, -1.888], [1.259, 1.78, -1.888], [0.0, 6.231, -1.888], [1.259, 5.341, -1.888], [0.0, 2.67, -1.888], [-1.259, 1.78, -1.888], [2.518, 2.67, -1.888], [0.0, 0.0, -0.629], [-1.259, 4.451, -0.629], [2.518, 3.561, -0.629], [1.259, 0.89, -0.629], [-2.518, 3.561, -0.629], [1.259, 4.451, -0.629], [0.0, 3.561, -0.629], [-1.259, 0.89, -0.629], [1.259, 1.78, 0.629], [0.0, 6.231, 0.629], [-1.259, 1.78, 0.629], [2.518, 2.67, 0.629], [-1.259, 5.341, 0.629], [-2.518, 2.67, 0.629], [1.259, 5.341, 0.629], [0.0, 2.67, 0.629], [2.518, 3.561, 1.888], [1.259, 0.89, 1.888], [0.0, 3.561, 1.888], [-1.259, 0.89, 1.888], [0.0, 0.0, 1.888], [-1.259, 4.451, 1.888], [-2.518, 3.561, 1.888], [1.259, 4.451, 1.888], [-1.259, 1.78, 3.147], [2.518, 2.67, 3.147], [1.259, 5.341, 3.147], [0.0, 2.67, 3.147], [1.259, 1.78, 3.147], [0.0, 6.231, 3.147], [-1.259, 5.341, 3.147], [-2.518, 2.67, 3.147], [-3.779, 4.455, 4.408], [1.261, 4.454, 4.406], [3.776, 4.454, 4.406], [-0.001, 0.002, 4.407], [2.518, 3.562, 4.407], [-2.52, 3.564, 4.406], [0.002, 3.565, 4.404], [-1.259, 4.452, 4.405], [-1.261, 1.783, 5.664], [-2.518, 2.674, 5.664], [2.518, 2.673, 5.667], [1.259, 1.784, 5.665], [0.001, 6.23, 5.665], [1.261, 5.343, 5.663], [-0.001, 2.672, 5.662], [-1.26, 5.343, 5.661], [1.257, 4.451, 6.918], [-3.776, 4.45, 6.92], [-2.515, 3.565, 6.92], [3.777, 4.454, 6.922], [2.518, 3.567, 6.922], [-1.26, 4.457, 6.921], [-0.001, 0.003, 6.921], [-0.003, 3.566, 6.919], [1.255, 1.797, 8.178], [1.259, 5.359, 8.176], [-1.258, 1.802, 8.179], [-1.259, 5.36, 8.183], [-2.519, 2.662, 8.178], [-0.001, 2.667, 8.178], [2.515, 2.663, 8.177], [0.001, 6.223, 8.18], [1.261, 4.426, 9.378], [-3.778, 4.423, 9.377], [-1.262, 4.423, 9.38], [3.777, 4.428, 9.378], [-2.52, 3.588, 9.377], [2.52, 3.592, 9.372], [0.001, 3.596, 9.374], [-0.002, 0.029, 9.378], [1.253, 4.918, 10.631], [1.259, 1.36, 10.629], [-1.263, 4.917, 10.633], [-1.269, 1.375, 10.624], [2.527, 3.075, 10.607], [-2.515, 3.068, 10.612], [0.004, 3.084, 10.617], [0.009, 6.634, 10.62], [-0.049, 0.245, 13.616], [-0.048, 3.805, 13.616], [2.677, 3.805, 13.878], [-2.358, 3.805, 13.878], [1.406, 5.586, 14.547], [1.405, 2.025, 14.55], [-1.155, 5.586, 14.977], [-1.156, 2.026, 14.979], [0.205, 0.246, 15.802], [0.205, 3.805, 15.802], [2.57, 3.806, 16.197], [-2.466, 3.806, 16.197], [0.904, 2.026, 17.032], [0.902, 5.586, 17.028], [-1.841, 2.026, 17.433], [-1.84, 5.587, 17.432], [4.498, 3.806, 18.069], [-0.538, 3.807, 18.069], [1.984, 3.807, 18.713], [-3.052, 3.807, 18.713], [0.691, 2.027, 19.34], [0.69, 5.587, 19.336], [-1.59, 2.027, 19.716], [-1.592, 5.587, 19.718], [0.092, 0.246, 20.608], [0.092, 3.808, 20.609], [2.846, 3.807, 20.985], [-2.189, 3.807, 20.986], [1.539, 2.027, 21.629], [1.537, 5.587, 21.622]]}}], "notes_on_the_results": {"notes": ["the search could add or remove atoms at the chemical potentials given, as if from a reservoir, and the interface energy includes what that gained; had the two crystals been their only source, with pure elements left over, the same cells would give −2.54 J/m², or less if those elements reacted in turn"]}, "run_times": ["structure search with the learned potential PET-MAD, 4 runs (178 to 263 atoms): 1,468 to 1,845 s each on 16 vCPUs (AMD EPYC).", "r²SCAN relaxation in our DFT code, 2 runs (178 to 248 atoms): 715 to 795 s each on 16 vCPUs (AMD EPYC, Intel Xeon).", "r²SCAN single point in our DFT code, 2 runs (178 to 248 atoms): 819 to 1,067 s each on 16 vCPUs (AMD EPYC)."]}